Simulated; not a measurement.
{"formula": "Sr4Ag2Ga", "space_group": "R-3m", "property": "relaxed structure and formation energy", "method": {"name": "r²SCAN", "program": "dft", "known_error": "On alloys and other crystals with few anions or none in our tests, it missed measured formation enthalpies by 0.05 eV per atom and volumes by 1.5% on average. Its competing phases and elements may have used any of our builds. Put on one zero, their energies agreed within 0.13 meV per atom in nine of ten, but about one magnetic run in fifty ended in another state."}, "notes": ["A learned potential took the relaxation's first steps, and DFT finished it. No distortion of lower symmetry was looked for, except any that an order of spins or orbitals brings, so the crystal may be unstable against one.", "The hull is built from a list of measured and predicted phases of these elements, in the same method. Most of those were relaxed by a learned potential and then loosely by DFT, which in a few left the potential's cell as it was.", "In our tests the cohesive energies of 22 transition metals missed by 0.4 eV per atom on average, and a compound carries its elements' errors in proportion.", "The states at the Fermi level are averaged over about 0.1 eV.", "A label such as Sr1 counts that element's sites, in the structure's order.", "The formation energy is relative to fcc Sr (ferromagnetic in r²SCAN, unlike the real metal; the moments lower that metal by about 8 meV per Sr atom), fcc Ag and α-Ga.", "Our list of phases has no other structure of this formula, so none was compared."], "structure": {"cell": {"a": 5.518, "c": 26.766}, "sites": [["Sr", "6c", 0, 0, 0.1233], ["Sr", "6c", 0, 0, 0.3732], ["Ag", "6c", 0, 0, 0.25], ["Ga", "3a", 0, 0, 0]], "relaxed_in": "r²SCAN", "before_relaxation": {"source": "a calculated one from the Alexandria database", "space_group": "R-3m", "cell": {"a": 5.557, "c": 26.907}, "sites": [["Sr", "6c", 0, 0, 0.1234], ["Sr", "6c", 0, 0, 0.3733], ["Ag", "6c", 0, 0, 0.2492], ["Ga", "3a", 0, 0, 0]]}}, "values": {"formation_energy_eV_per_atom": -0.249, "energy_above_hull_meV_per_atom": 66, "cohesive_energy_eV_per_atom": 2.5, "band_gap_eV": 0.0, "states_at_fermi_level_per_eV_per_atom": 0.62, "unenhanced_sommerfeld_coefficient_mJ_per_K2_per_mol_of_atoms": 1.46, "density_g_per_cm3": 4.49, "volume_Å3_per_atom": 33.61, "magnetic_order": "none", "dimensions_of_bonding": 3, "is_polar": false, "nearest_neighbours_Å": {"Sr–Ag": 3.3, "Sr–Ga": 3.3}, "neighbours": {"Sr1": "1 Ga at 3.30 Å, 4 Ag (3 at 3.36 and 1 at 3.39 Å) and 6 Sr (3 at 3.89 and 3 at 3.94 Å)", "Sr2": "4 Ag (1 at 3.30 and 3 at 3.39 Å), 3 Ga at 3.36 Å and 6 Sr (3 at 3.83 and 3 at 3.89 Å)", "Ag": "8 Sr (1 at 3.30, 3 at 3.36 and 4 at 3.39 Å)", "Ga": "8 Sr (2 at 3.30 and 6 at 3.36 Å) [cube]"}, "shortest_distances_of_other_pairs_Å": {"Ag–Ga": 3.89}, "lowest_mixture_of_other_formulas": [{"formula": "Sr3Ag2", "space_group": "R-3", "share_of_atoms": 0.612, "formation_energy_eV_per_atom": -0.236, "structure_is_from": "the Materials Project"}, {"formula": "Sr8Ga7", "space_group": "P2_13", "share_of_atoms": 0.306, "formation_energy_eV_per_atom": -0.481, "structure_is_from": "the Materials Project"}, {"formula": "SrAg", "space_group": "Pnma", "share_of_atoms": 0.082, "formation_energy_eV_per_atom": -0.289, "structure_is_from": "the Materials Project"}], "energy_above_that_mixture_meV_per_atom": 66}, "notes_on_the_results": {"notes": ["No lower state came from starting with parallel or opposed spins."]}, "run_times": {"relaxation_and_ground_state": ["The learned potential PET-MAD, first guess at the structure, which DFT may not use (7 atoms): 14 s on 4 vCPUs (AMD EPYC).", "r²SCAN single point, 6 runs (7 atoms): from 7 s (49 k-points, spin-polarised) to 41 s (196 k-points, spin-polarised, light settings) on 4 vCPUs (AMD EPYC), summing to 99 s.", "r²SCAN single point, 3 runs (14 atoms, spin-polarised, light settings): from 9 s (98 k-points) to 23 s (100 k-points) on 16 vCPUs (AMD EPYC), summing to 55 s.", "r²SCAN relaxation (7 atoms, 196 k-points, 4 steps): 16 s on 4 vCPUs (AMD EPYC).", "r²SCAN single point with band energies (7 atoms, 196 k-points, bands at 98 k-points): 33 s on 4 vCPUs (AMD EPYC).", "Together these used 25 vCPU-minutes."]}}